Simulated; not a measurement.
{"material": "Ag(111) on Al-ended Ta₂AlC(0001) (211 MAX structure)", "family": "metal films on conducting carbides and nitrides", "design": {"metal": "Ag(111)", "substrate": "Ta2AlC(0001):Al"}, "interface": "Ag(111) on Al-ended Ta₂AlC(0001) (211 MAX structure)", "metal_structure": "fcc", "model": "A clean film on a clean face, at 0 K. It is strained to a common cell with at least six of its atoms to a layer, and never to a smaller one or a multiple of that, even where the two lattices match, so it usually meets the face at many different sites. The work of adhesion is the work to part them, or twice the metal's surface energy if that is less. The contact angle follows from it by the Young–Dupré equation.", "method": "r²SCAN+rVV10 with PAW at 450 eV, in the DFT code. The learned potential PET-MAD searched for the face's reconstruction and the film's placing, and DFT relaxed the lowest that it found, with the ceramic's lower half held and the film's outer layers rigid. There is no dipole correction. Each material's crystal and surface energy, and an insulator's band edges, were calculated once beforehand, and aren't among this design's timed runs.", "check_against_measurements": {"summary": "The work of adhesion was compared with published wetting, mostly read at second hand (Samsonov 1980, Xiao 1996, Nicholas 1998, Frage 2002, and others). Nearly all is of liquid drops, whose works were divided by 0.78, the median ratio of the liquids' measured tensions to the calculated surface energies. Only six pairs on these crystals were scored, too few for a verdict. Changes between Ag, Cu, Co and Ni on TiN were 0.89 J/m² off, against 1.68 for predicting none. The one change of substrate was 2.7 J/m² off, against a single doubtful angle for Co on ZrN, so the least change is supported only for a change of metal. On TiN and TiC, Ag, Cu, Co and Sn came out 0.5 to 1.2 J/m² too high. Pairs that reacted in the laboratory or were disputed were left out, though some are allowed here, such as Co on TiC. The angle was not scored, and the height is unchecked. Those six are all on the rock salt structure. Two that were found later, Cu on Mo₂C and Ag on Ti₂SnC, were missed by 0.1 and 0.2 J/m². The second was calculated to wet fully, so its value is just twice silver's surface energy. The other structures are unchecked, as are films of Sb, Bi and compounds.", "properties": {"work of adhesion": {"bar": "missed, with an error in a change of 1.30 J/m² where at most 0.45 was allowed, on 4 independent changes where 8 were needed", "least_change_taken_as_resolved": "1.5 J/m²"}}}, "warnings": ["This face's ending names its highest atoms, or an ionic crystal's highest cation, which needn't make up its whole outer plane."], "work_of_adhesion_J_per_m2": 2.48, "work_to_part_J_per_m2": 2.7, "work_to_part_before_sides_relax_J_per_m2": 2.79, "work_to_part_by_PET_MAD_J_per_m2": 2.04, "given_back_as_sides_relax_J_per_m2": {"film": 0.07, "ceramic": 0.02}, "contact_angle_degrees": 0, "metal_surface_energy_J_per_m2": 1.24, "ceramic_surface_energy_mean_of_both_faces_J_per_m2": 2.78, "first_layer_above_highest_ceramic_atom_angstrom": 2.22, "first_layer_to_nearest_ceramic_atom": {"Ag–Al": {"least_angstrom": 2.53, "mean_angstrom": 2.62, "film_atoms": 13, "film_atoms_near_the_least": 13, "near_means_within_angstrom": 0.35}, "Ag–Ta": {"least_angstrom": 4.37, "mean_angstrom": 4.59, "film_atoms": 13, "film_atoms_near_the_least": 10, "near_means_within_angstrom": 0.35}, "Ag–C": {"least_angstrom": 5.69, "mean_angstrom": 5.84, "film_atoms": 13, "film_atoms_near_the_least": 12, "near_means_within_angstrom": 0.35}}, "in_the_top_angstrom_of_a_cell_of_the_bare_face": "1 Al", "area_angstrom2": 97.9, "film_principal_strains": [0.0231, 0.0231], "angle_as_laid_between_film_shortest_in_plane_bond_and_face_shortest_repeat_degrees": 16.1, "k_mesh": [3, 3, 1], "crystals": ["Ta₂AlC is indexed in P63/mmc, with a = 3.069 Å, c = 13.909 Å, as DFT relaxed it. It started from the Materials Project's entry mp-1025441, which PET-MAD relaxed first."], "structure_relaxed_by_PET_MAD": {"cell_angstrom": [[-9.206, 5.315, 0.0], [-9.206, -5.315, 0.0], [0.0, 0.0, 32.057]], "elements": ["Al", "Al", "Al", "Al", "Al", "Al", "Al", "Al", "Al", "Al", "Al", "Al", "Ta", "Ta", "Ta", "Ta", "Ta", "Ta", "Ta", "Ta", "Ta", "Ta", "Ta", "Ta", "C", "C", "C", "C", "C", "C", "C", "C", "C", "C", "C", "C", "Ta", "Ta", "Ta", "Ta", "Ta", "Ta", "Ta", "Ta", "Ta", "Ta", "Ta", "Ta", "Al", "Al", "Al", "Al", "Al", "Al", "Al", "Al", "Al", "Al", "Al", "Al", "Ta", "Ta", "Ta", "Ta", "Ta", "Ta", "Ta", "Ta", "Ta", "Ta", "Ta", "Ta", "C", "C", "C", "C", "C", "C", "C", "C", "C", "C", "C", "C", "Ta", "Ta", "Ta", "Ta", "Ta", "Ta", "Ta", "Ta", "Ta", "Ta", "Ta", "Ta", "Ag", "Ag", "Ag", "Ag", "Ag", "Ag", "Ag", "Ag", "Ag", "Ag", "Ag", "Ag", "Ag", "Ag", "Ag", "Ag", "Ag", "Ag", "Ag", "Ag", "Ag", "Ag", "Ag", "Ag", "Ag", "Ag", "Ag", "Ag", "Ag", "Ag", "Ag", "Ag", "Ag", "Ag", "Ag", "Ag", "Ag", "Ag", "Ag", "Ag", "Ag", "Ag", "Ag", "Ag", "Ag", "Ag", "Ag", "Ag", "Ag", "Ag", "Ag", "Ag"], "positions_angstrom": [[-6.084, 3.46, 17.201], [-12.165, -1.826, 17.163], [-10.818, 0.946, 17.163], [-1.444, 0.899, 17.219], [-9.16, -1.631, 17.192], [-7.673, 0.988, 17.21], [-7.655, -4.458, 17.226], [-6.192, -1.765, 17.209], [-4.519, 0.833, 17.21], [-13.894, 0.775, 17.189], [-3.167, -1.836, 17.205], [-9.264, 3.583, 17.231], [-13.796, -0.908, 14.982], [-10.726, -0.872, 14.978], [-9.208, 1.792, 14.991], [-9.188, -3.529, 14.997], [-7.661, -0.859, 14.982], [-6.115, 1.763, 14.986], [-6.147, -3.548, 14.991], [-4.609, -0.894, 14.986], [-3.041, 1.755, 14.985], [-12.299, 1.766, 14.978], [-1.541, -0.889, 14.996], [-7.666, 4.422, 14.998], [-15.338, -0.007, 13.741], [-12.271, -0.004, 13.728], [-10.745, 2.658, 13.737], [-10.727, -2.654, 13.735], [-9.2, 0.013, 13.728], [-7.663, 2.658, 13.738], [-7.666, -2.649, 13.734], [-6.129, 0.002, 13.72], [-4.586, 2.648, 13.729], [-4.61, -2.661, 13.725], [-3.064, -0.007, 13.73], [0.005, 0.001, 13.75], [-6.134, 3.543, 12.466], [-12.266, -1.775, 12.46], [-10.74, 0.893, 12.46], [-1.524, 0.885, 12.467], [-9.201, -1.766, 12.463], [-7.669, 0.896, 12.461], [-7.672, -4.431, 12.47], [-6.14, -1.771, 12.459], [-4.594, 0.883, 12.459], [-13.815, 0.88, 12.46], [-3.069, -1.774, 12.462], [-9.205, 3.55, 12.47], [-13.809, -0.886, 10.207], [-10.74, -0.886, 10.207], [-9.206, 1.772, 10.207], [-9.206, -3.543, 10.207], [-7.672, -0.886, 10.207], [-6.137, 1.772, 10.207], [-6.137, -3.543, 10.207], [-4.603, -0.886, 10.207], [-3.069, 1.772, 10.207], [-12.275, 1.772, 10.207], [-1.534, -0.886, 10.207], [-7.672, 4.429, 10.207], [-15.342, -1.771, 7.965], [-12.273, -1.771, 7.965], [-10.738, 0.886, 7.965], [-10.739, -4.429, 7.965], [-9.204, -1.771, 7.965], [-7.67, 0.886, 7.965], [-16.876, 0.886, 7.965], [-6.136, -1.771, 7.965], [-4.601, 0.886, 7.965], [-13.807, 0.886, 7.965], [-12.273, 3.544, 7.965], [-9.204, 3.544, 7.965], [-15.341, 0.001, 6.7], [-12.273, 0.001, 6.7], [-10.738, 2.658, 6.7], [-10.738, -2.657, 6.7], [-9.204, 0.001, 6.7], [-7.67, 2.658, 6.7], [-7.67, -2.657, 6.7], [-6.135, 0.001, 6.7], [-13.807, -2.657, 6.7], [-13.807, 2.658, 6.7], [-3.067, 0.001, 6.7], [-18.41, 0.001, 6.7], [-13.806, -0.885, 5.5], [-10.738, -0.885, 5.5], [-9.203, 1.773, 5.5], [-9.203, -3.542, 5.5], [-7.669, -0.885, 5.5], [-6.135, 1.773, 5.5], [-15.341, 1.773, 5.5], [-4.6, -0.885, 5.5], [-12.272, -3.542, 5.5], [-12.272, 1.773, 5.5], [-10.738, 4.43, 5.5], [-16.875, -0.885, 5.5], [-21.231, 1.038, 19.469], [-18.285, 0.113, 19.424], [-15.438, -0.577, 19.471], [-21.924, 3.896, 19.616], [-19.082, 2.877, 19.537], [-23.16, -1.052, 19.374], [-20.27, -1.918, 19.482], [-17.555, -2.826, 19.48], [-24.049, 1.803, 19.418], [-16.068, 2.158, 19.464], [-22.35, -3.856, 19.547], [-28.832, 0.396, 19.619], [-26.078, -0.452, 19.409], [-22.323, 2.156, 21.871], [-19.483, 1.303, 21.861], [-16.639, 0.556, 21.846], [-13.81, -0.221, 21.895], [-20.177, 4.172, 21.916], [-24.404, 0.119, 21.792], [-21.577, -0.71, 21.823], [-18.707, -1.52, 21.854], [-25.1, 3.013, 21.839], [-26.545, -1.934, 21.848], [-23.697, -2.699, 21.843], [-20.817, -3.549, 21.896], [-27.186, 0.919, 21.874], [-23.464, 3.393, 24.204], [-20.632, 2.575, 24.204], [-17.799, 1.757, 24.204], [-14.966, 0.94, 24.204], [-12.134, 0.122, 24.204], [-25.589, 1.348, 24.204], [-22.756, 0.531, 24.204], [-19.923, -0.287, 24.204], [-17.091, -1.105, 24.204], [-27.713, -0.696, 24.204], [-24.88, -1.514, 24.204], [-22.048, -2.331, 24.204], [-19.215, -3.149, 24.204], [-21.104, 0.94, 26.557], [-18.271, 0.122, 26.557], [-15.438, -0.696, 26.557], [-21.812, 3.802, 26.557], [-18.979, 2.984, 26.557], [-23.228, -1.105, 26.557], [-20.396, -1.922, 26.557], [-17.563, -2.74, 26.557], [-23.936, 1.757, 26.557], [-16.147, 2.166, 26.557], [-22.52, -3.967, 26.557], [-28.893, 0.531, 26.557], [-26.061, -0.287, 26.557]]}, "structure_relaxed_by_DFT": {"cell_angstrom": [[-9.206, 5.315, 0.0], [-9.206, -5.315, 0.0], [0.0, 0.0, 32.057]], "elements": ["Al", "Al", "Al", "Al", "Al", "Al", "Al", "Al", "Al", "Al", "Al", "Al", "Ta", "Ta", "Ta", "Ta", "Ta", "Ta", "Ta", "Ta", "Ta", "Ta", "Ta", "Ta", "C", "C", "C", "C", "C", "C", "C", "C", "C", "C", "C", "C", "Ta", "Ta", "Ta", "Ta", "Ta", "Ta", "Ta", "Ta", "Ta", "Ta", "Ta", "Ta", "Al", "Al", "Al", "Al", "Al", "Al", "Al", "Al", "Al", "Al", "Al", "Al", "Ta", "Ta", "Ta", "Ta", "Ta", "Ta", "Ta", "Ta", "Ta", "Ta", "Ta", "Ta", "C", "C", "C", "C", "C", "C", "C", "C", "C", "C", "C", "C", "Ta", "Ta", "Ta", "Ta", "Ta", "Ta", "Ta", "Ta", "Ta", "Ta", "Ta", "Ta", "Ag", "Ag", "Ag", "Ag", "Ag", "Ag", "Ag", "Ag", "Ag", "Ag", "Ag", "Ag", "Ag", "Ag", "Ag", "Ag", "Ag", "Ag", "Ag", "Ag", "Ag", "Ag", "Ag", "Ag", "Ag", "Ag", "Ag", "Ag", "Ag", "Ag", "Ag", "Ag", "Ag", "Ag", "Ag", "Ag", "Ag", "Ag", "Ag", "Ag", "Ag", "Ag", "Ag", "Ag", "Ag", "Ag", "Ag", "Ag", "Ag", "Ag", "Ag", "Ag"], "positions_angstrom": [[-6.097, 3.47, 17.161], [-12.147, -1.844, 17.128], [-10.839, 0.965, 17.132], [-1.427, 0.897, 17.194], [-9.169, -1.606, 17.157], [-7.67, 1.008, 17.18], [-7.667, -4.473, 17.189], [-6.204, -1.758, 17.174], [-4.513, 0.829, 17.172], [-13.928, 0.751, 17.156], [-3.183, -1.845, 17.173], [-9.254, 3.599, 17.195], [-13.799, -0.906, 14.936], [-10.737, -0.871, 14.932], [-9.211, 1.785, 14.948], [-9.199, -3.528, 14.953], [-7.67, -0.86, 14.937], [-6.12, 1.765, 14.941], [-6.152, -3.543, 14.946], [-4.614, -0.896, 14.941], [-3.051, 1.755, 14.938], [-12.304, 1.763, 14.936], [-1.548, -0.89, 14.955], [-7.669, 4.423, 14.952], [-15.343, -0.006, 13.698], [-12.278, -0.003, 13.679], [-10.752, 2.657, 13.697], [-10.734, -2.653, 13.69], [-9.206, 0.013, 13.683], [-7.668, 2.657, 13.697], [-7.674, -2.647, 13.692], [-6.135, 0.002, 13.677], [-4.593, 2.647, 13.683], [-4.617, -2.661, 13.681], [-3.072, -0.008, 13.687], [-0.003, 0.002, 13.712], [-6.138, 3.543, 12.431], [-12.272, -1.776, 12.426], [-10.742, 0.892, 12.427], [-1.53, 0.882, 12.434], [-9.206, -1.769, 12.429], [-7.672, 0.893, 12.428], [-7.676, -4.43, 12.435], [-6.143, -1.771, 12.427], [-4.6, 0.882, 12.426], [-13.817, 0.883, 12.427], [-3.071, -1.774, 12.43], [-9.208, 3.547, 12.436], [-13.809, -0.886, 10.207], [-10.74, -0.886, 10.207], [-9.206, 1.772, 10.207], [-9.206, -3.543, 10.207], [-7.672, -0.886, 10.207], [-6.137, 1.772, 10.207], [-6.137, -3.543, 10.207], [-4.603, -0.886, 10.207], [-3.069, 1.772, 10.207], [-12.275, 1.772, 10.207], [-1.534, -0.886, 10.207], [-7.672, 4.429, 10.207], [-15.342, -1.771, 7.965], [-12.273, -1.771, 7.965], [-10.738, 0.886, 7.965], [-10.739, -4.429, 7.965], [-9.204, -1.771, 7.965], [-7.67, 0.886, 7.965], [-16.876, 0.886, 7.965], [-6.136, -1.771, 7.965], [-4.601, 0.886, 7.965], [-13.807, 0.886, 7.965], [-12.273, 3.544, 7.965], [-9.204, 3.544, 7.965], [-15.341, 0.001, 6.7], [-12.273, 0.001, 6.7], [-10.738, 2.658, 6.7], [-10.738, -2.657, 6.7], [-9.204, 0.001, 6.7], [-7.67, 2.658, 6.7], [-7.67, -2.657, 6.7], [-6.135, 0.001, 6.7], [-13.807, -2.657, 6.7], [-13.807, 2.658, 6.7], [-3.067, 0.001, 6.7], [-18.41, 0.001, 6.7], [-13.806, -0.885, 5.5], [-10.738, -0.885, 5.5], [-9.203, 1.773, 5.5], [-9.203, -3.542, 5.5], [-7.669, -0.885, 5.5], [-6.135, 1.773, 5.5], [-15.341, 1.773, 5.5], [-4.6, -0.885, 5.5], [-12.272, -3.542, 5.5], [-12.272, 1.773, 5.5], [-10.738, 4.43, 5.5], [-16.875, -0.885, 5.5], [-21.27, 1.088, 19.389], [-18.27, 0.114, 19.395], [-15.449, -0.585, 19.428], [-21.958, 3.915, 19.542], [-19.079, 2.847, 19.466], [-23.155, -1.036, 19.306], [-20.26, -1.862, 19.422], [-17.595, -2.858, 19.429], [-24.1, 1.793, 19.334], [-16.011, 2.134, 19.395], [-22.269, -3.822, 19.426], [-28.811, 0.343, 19.548], [-26.071, -0.5, 19.322], [-22.34, 2.166, 21.777], [-19.494, 1.3, 21.772], [-16.637, 0.559, 21.767], [-13.808, -0.206, 21.8], [-20.183, 4.161, 21.822], [-24.409, 0.114, 21.7], [-21.575, -0.701, 21.73], [-18.705, -1.521, 21.775], [-25.11, 3.011, 21.747], [-26.544, -1.949, 21.748], [-23.676, -2.703, 21.743], [-20.805, -3.552, 21.793], [-27.187, 0.9, 21.787], [-23.464, 3.393, 24.078], [-20.632, 2.576, 24.078], [-17.799, 1.758, 24.078], [-14.967, 0.94, 24.078], [-12.134, 0.122, 24.078], [-25.589, 1.349, 24.078], [-22.756, 0.531, 24.078], [-19.924, -0.286, 24.078], [-17.091, -1.104, 24.078], [-27.713, -0.695, 24.078], [-24.881, -1.513, 24.078], [-22.048, -2.331, 24.078], [-19.216, -3.148, 24.078], [-21.104, 0.94, 26.431], [-18.271, 0.123, 26.431], [-15.439, -0.695, 26.431], [-21.812, 3.802, 26.431], [-18.98, 2.984, 26.431], [-23.228, -1.104, 26.431], [-20.396, -1.922, 26.431], [-17.563, -2.739, 26.431], [-23.937, 1.758, 26.431], [-16.147, 2.167, 26.431], [-22.52, -3.966, 26.431], [-28.894, 0.531, 26.431], [-26.061, -0.286, 26.431]]}, "work_of_adhesion_is_capped": "The calculated work to part is larger than the metal's own work of cohesion, so the work of adhesion is the latter. The work to part is the interface's, and a margin of under about 0.1 J/m² doesn't settle which would break first.", "run_times": ["search of a film's placings with PET-MAD (148 atoms): 40 s on 16 vCPUs (Intel Xeon).", "r²SCAN+rVV10 relaxation of a slab, 5 runs (52 to 148 atoms): 54 to 352 s each on 16 vCPUs (AMD EPYC, Intel Xeon)."]}